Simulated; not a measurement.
{"formula": "Rb3Sc2US6", "space_group": "C2/m", "property": "orbital make-up of the electronic states", "method": {"name": "r²SCAN+rVV10, with Löwdin's projections of the states", "program": "our DFT code", "known_error": "In our tests on 61 crystals, our DFT code and VASP agreed within 0.05 eV on a centre and 1 point on a share nine times in ten, but another choice of orbitals often changes a share by 10 to 60% of itself, and typically moves a centre by 0.1 eV, or by 0.3 for an early metal's d and 0.7 for a metal's p."}, "notes": ["Our DFT code projects the states on free atoms' orbitals, made orthogonal by Löwdin's method, and our own script averages over energy, so counts and shares are approximate.", "A shell's centre is the mean energy of the middle 80% of its filled states, over all its element's atoms, and its marks are the means around their 10% and 90% points. Its count includes its share of the bonds, so a formally empty shell has one too.", "Energies are from the valence-band top, and states are counted down to −12 eV, or −17 for Rb 4p, Sc 3d, U 6d and S 3p. A shell may have gaps between its marks, so its centre is a mean and needn't be a level. Weight in a distant band can pull a mark far out, and the centre too.", "In reality the 5f states of U are much changed by spin–orbit coupling and by correlation, which are left out, so their figures are only a rough guide.", "The shares of the highest filled and the lowest empty state are means over any states that are degenerate with them. Those within 0.3 eV can differ, since a flatter band nearby can outweigh that state.", "The rest of the states lies in shells that aren't named, such as most elements' outer s, or in no orbital, as between the atoms. Most metals' empty p shells aren't projected on, so their neighbours' counts and shares take in part of that weight.", "The d shells of Sc and U are wide enough to take in part of the neighbours' states, so their weight in the filled states can be too high.", "These states are calculated without spin–orbit coupling, which would split Rb 4p.", "The remaining notes are on the crystal's structure and ground state.", "A partly filled 5f shell has several states in r²SCAN, and a calculation can end in one that is up to 0.1 eV per atom above the lowest, with another gap and another ranking of the magnetic orders.", "The ground state's moments on uranium are the spins alone, without the orbital moments that spin–orbit coupling brings. The real moments on uranium, and their order, may be quite different, or they may vanish.", "r²SCAN puts the filled 5f levels of uranium too high and the empty ones too low, so the real gap may be much wider than r²SCAN's.", "r²SCAN+rVV10 can choose the wrong magnetic order, or give one to a crystal that really has none."], "caution": "The crystal's structure or ground state is in some doubt; see the notes after the results.", "structure": {"cell": {"a": 6.832, "b": 11.832, "c": 7.923, "beta": 106.74}, "sites": [["Rb", "2a", 0, 0, 0], ["Rb", "4g", 0, 0.3363, 0], ["Sc", "4h", 0, 0.1669, 0.5], ["U", "2d", 0, 0.5, 0.5], ["S", "4i", 0.2118, 0, 0.688], ["S", "8j", 0.2386, 0.3245, 0.6892]], "relaxed_in": "r²SCAN+rVV10", "starting_structure": "a calculated one from the Alexandria database"}, "values": {"filled_shells": {"Rb 4p": {"electrons_per_atom": 6.0, "centre_eV": -12.51, "lower_mark_eV": -13.3, "upper_mark_eV": -12.2}, "Sc 3d": {"electrons_per_atom": 1.5, "centre_eV": null, "lower_mark_eV": null, "upper_mark_eV": -2.4}, "U 6d": {"electrons_per_atom": 2.1, "centre_eV": null, "lower_mark_eV": null, "upper_mark_eV": -3.3}, "U 5f": {"electrons_per_atom": 2.9, "centre_eV": -0.3, "lower_mark_eV": -3.0, "upper_mark_eV": 0.0}, "S 3p": {"electrons_per_atom": 4.9, "centre_eV": -3.73, "lower_mark_eV": -4.9, "upper_mark_eV": -2.7}}, "shares_within_0.3_eV_of_the_valence_band_top_percent": {"U 5f": 89, "Sc 3d": 6, "S 3p": 3, "the rest": 2}, "shares_within_0.3_eV_of_the_conduction_band_bottom_percent": {"U 5f": 47, "Sc 3d": 28, "U 6d": 10, "S 3p": 6, "the rest": 9}, "shares_of_the_highest_filled_state_percent": {"U 5f": 94, "S 3p": 3, "Sc 3d": 2, "the rest": 1}, "shares_of_the_lowest_empty_state_percent": {"Sc 3d": 51, "U 6d": 23, "S 3p": 6, "the rest": 20}, "other_spins_edge_below_the_valence_band_top_eV": 2.29, "other_spins_edge_above_the_conduction_band_bottom_eV": 0.18, "top_and_bottom_have_opposite_spins": false}, "ground_state": {"method": "r²SCAN+rVV10", "program": "our DFT code", "energy_above_hull_meV_per_atom": 13, "magnetic_order": "ferromagnetic", "kind_of_order_is_decided_in_this_method": false}, "notes_on_the_results": {"notes": ["Part of Sc 3d lies far down, among the s bands, which pull its lower mark down to −9.9 eV, and can pull its centre too, which comes out at −4.09 eV, so neither is given as a value.", "Part of U 6d lies far down, among the s bands, which pull its lower mark down to −13.7 eV, and can pull its centre too, which comes out at −5.84 eV, so neither is given as a value.", "The highest energy at which Rb 4p holds most of the states is −11.87 eV, and the next band begins 6.30 eV above that.", "The remaining notes are on the crystal's structure and ground state.", "The magnetic order is undecided, since the lowest states are too close to rank with confidence."]}, "run_times": {"this_property": ["Our DFT code, r²SCAN+rVV10 single point with density of states (12 atoms, 180 k-points, 800-point k-mesh for the density of states, spin-polarised): 2.0 min on 16 vCPUs (Intel Xeon)."]}}